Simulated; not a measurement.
{"formula": "Pd6AuGa2", "space_group": "Fmmm", "property": "orbital make-up of the electronic states", "method": {"name": "r²SCAN, with Löwdin's projections of the states", "program": "our DFT code", "known_error": "In our tests on 61 crystals, our DFT code and VASP agreed within 0.05 eV on a centre and 1 point on a share nine times in ten, but another choice of orbitals often changes a share by 10 to 60% of itself, and typically moves a centre by 0.1 eV, or by 0.3 for an early metal's d and 0.7 for a metal's p."}, "notes": ["Our DFT code projects the states on free atoms' orbitals, made orthogonal by Löwdin's method, and our own script averages over energy, so counts and shares are approximate.", "A shell's centre is the mean energy of the middle 80% of its filled states, over all its element's atoms, and its marks are the means around their 10% and 90% points. Its count includes its share of the bonds, so a formally empty shell has one too.", "Energies are from the Fermi level, and states are counted down to −12 eV, or −17 for Ga 4s and Ga 4p. A shell may have gaps between its marks, so its centre is a mean and needn't be a level. Weight in a distant band can pull a mark far out, and the centre too.", "Densities of states are of both spins, and are converged to about 5%, except beside narrow peaks and in dips. Those at the Fermi level are averaged over about 0.1 eV, so beside a steep edge they take in its tail.", "The rest of the states lies in shells that aren't named, such as most elements' outer s, or in no orbital, as between the atoms. Most metals' empty p shells aren't projected on, so their neighbours' counts and shares take in part of that weight.", "These states are calculated without spin–orbit coupling, which would split Au 5d."], "values": {"filled_shells": {"Pd 4d": {"electrons_per_atom": 9.3, "centre_eV": -2.72, "lower_mark_eV": -4.9, "upper_mark_eV": -1.0}, "Au 5d": {"electrons_per_atom": 9.6, "centre_eV": -4.59, "lower_mark_eV": -5.9, "upper_mark_eV": -1.8}, "Ga 4s": {"electrons_per_atom": 1.1, "centre_eV": -7.18, "lower_mark_eV": -9.2, "upper_mark_eV": -1.8}, "Ga 4p": {"electrons_per_atom": 2.0, "centre_eV": -4.2, "lower_mark_eV": -6.9, "upper_mark_eV": -1.2}}, "states_at_the_fermi_level_per_eV_per_atom": 0.35, "mean_states_per_eV_per_atom_in_ranges_from_the_fermi_level": {"−1.5 to 0 eV": 1.05, "−0.3 to 0 eV": 0.37, "0 to 0.3 eV": 0.34, "0 to 1.5 eV": 0.32}, "shares_at_the_fermi_level_percent": {"Pd 4d": 54, "Ga 4p": 17, "Ga 4s": 6, "Au 5d": 4, "the rest": 18}, "states_at_the_fermi_level_per_eV_per_atom_of_its_element": {"Pd 4d": 0.28, "Au 5d": 0.13, "Ga 4s": 0.096, "Ga 4p": 0.26}}, "structure": {"cell": {"a": 4.219, "b": 10.173, "c": 12.616}, "sites": [["Pd", "8h", 0, 0.3339, 0], ["Pd", "16m", 0, 0.1521, 0.1752], ["Au", "4a", 0, 0, 0], ["Ga", "8i", 0, 0, 0.3434]], "relaxed_in": "r²SCAN", "starting_structure": "a calculated one from the Alexandria database"}, "ground_state": {"method": "r²SCAN", "program": "our DFT code", "energy_above_hull_meV_per_atom": 57, "magnetic_order": "none"}, "notes_on_the_results": {"notes": ["Within 1.5 eV of the Fermi level the density of states, per eV and atom and averaged over about 0.1 eV, is highest (2.03) at −1.30 eV. Within 1.5 eV of the Fermi level it is lowest (0.27) at +0.90 eV."]}, "run_times": {"this_property": ["Our DFT code, r²SCAN single point with density of states (9 atoms, 10×10×10 k-mesh, 18×18×18 k-mesh for the density of states): 2.7 min on 16 vCPUs (Intel Xeon)."]}}